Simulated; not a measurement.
{"formula": "SrCu2Ge", "space_group": "P6_3/mmc", "property": "relaxed structure and formation energy", "method": {"name": "r²SCAN", "program": "dft", "known_error": "On alloys and other crystals with few anions or none in our tests, it missed measured formation enthalpies by 0.05 eV per atom and volumes by 1.5% on average. Its competing phases and elements may have used any of our builds. Put on one zero, their energies agreed within 0.13 meV per atom in nine of ten, but about one magnetic run in fifty ended in another state."}, "notes": ["A learned potential took the relaxation's first steps, and DFT finished it. No distortion of lower symmetry was looked for, except any that an order of spins or orbitals brings, so the crystal may be unstable against one.", "The hull is built from a list of measured and predicted phases of these elements, in the same method. Most of those were relaxed by a learned potential and then loosely by DFT, which in a few left the potential's cell as it was.", "In our tests the cohesive energies of 22 transition metals missed by 0.4 eV per atom on average, and a compound carries its elements' errors in proportion.", "The states at the Fermi level are averaged over about 0.1 eV.", "The formation energy is relative to fcc Sr (ferromagnetic in r²SCAN, unlike the real metal; the moments lower that metal by about 8 meV per Sr atom), fcc Cu and diamond Ge.", "Our list of phases has no other structure of this formula, so none was compared."], "structure": {"cell": {"a": 4.209, "c": 10.588}, "sites": [["Sr", "2c", "1/3", "2/3", 0.25], ["Cu", "4f", "1/3", "2/3", 0.5383], ["Ge", "2a", 0, 0, 0]], "relaxed_in": "r²SCAN", "before_relaxation": {"source": "a calculated one from the Alexandria database", "space_group": "P6_3/mmc", "cell": {"a": 4.259, "c": 10.62}, "sites": [["Sr", "2c", "1/3", "2/3", 0.25], ["Cu", "4f", "1/3", "2/3", 0.5401], ["Ge", "2a", 0, 0, 0]]}}, "values": {"formation_energy_eV_per_atom": -0.294, "energy_above_hull_meV_per_atom": 66, "cohesive_energy_eV_per_atom": 3.66, "band_gap_eV": 0.0, "states_at_fermi_level_per_eV_per_atom": 0.33, "unenhanced_sommerfeld_coefficient_mJ_per_K2_per_mol_of_atoms": 0.78, "density_g_per_cm3": 5.88, "volume_Å3_per_atom": 20.3, "magnetic_order": "none", "dimensions_of_bonding": 3, "is_polar": false, "nearest_neighbours_Å": {"Cu–Ge": 2.46, "Sr–Cu": 3.05}, "neighbours": {"Sr": "8 Cu (2 at 3.05 and 6 at 3.31 Å) and 6 Ge at 3.59 Å", "Cu": "3 Ge at 2.46 Å, 3 Cu at 2.56 Å and 4 Sr (1 at 3.05 and 3 at 3.31 Å)", "Ge": "6 Cu at 2.46 Å and 6 Sr at 3.59 Å [distorted icosahedron]"}, "lowest_mixture_of_other_formulas": [{"formula": "SrGe", "space_group": "Cmcm", "share_of_atoms": 0.5, "formation_energy_eV_per_atom": -0.721, "structure_is_from": "the Materials Project"}, {"formula": "Cu", "share_of_atoms": 0.5}], "energy_above_that_mixture_meV_per_atom": 66}, "notes_on_the_results": {"notes": ["The relaxed crystal is itself among the listed phases, one from Alexandria.", "No lower state came from starting with parallel spins."]}, "run_times": {"relaxation_and_ground_state": ["The learned potential PET-MAD, first guess at the structure, which DFT may not use (8 atoms): 11 s on 4 vCPUs (Intel Xeon).", "r²SCAN single point, 5 runs (8 atoms): from 3 s (324 k-points, light settings) to 12 s (324 k-points, spin-polarised, light settings) on 4 vCPUs (AMD EPYC), summing to 37 s.", "r²SCAN relaxation (8 atoms, 324 k-points, 5 steps): 13 s on 4 vCPUs (AMD EPYC).", "r²SCAN relaxation (8 atoms, 720 k-points, 5 steps): 8 s on 16 vCPUs (AMD EPYC).", "r²SCAN single point with band energies (8 atoms, 400 k-points, bands at 138 k-points): 23 s on 4 vCPUs (AMD EPYC).", "Together these used 7.7 vCPU-minutes."]}}